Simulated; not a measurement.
{"formula": "Ba2MgWO6", "space_group": "Fm-3m", "property": "the gap and the moments in a hybrid functional", "method": {"name": "a hybrid functional, starting from the crystal as relaxed in r²SCAN", "program": "dft", "settings": {"hybrid": "B3LYP"}, "run_in": "B3LYP", "as_run": ["The DFT code calculated the crystal as relaxed in r²SCAN, with no atom moved, in B3LYP, which has 20% exact exchange at every range, with parameters fitted to molecules."], "in_general": "Bands and any moments are made self-consistent in the hybrid from the ground state's magnetic order, with atoms held and without spin–orbit coupling. The less a crystal screens, the more exact exchange it needs. In our tests against 125 nonmagnetic solids' measured gaps, HSE06 was mostly nearer where PBE0 gave under 5 eV, which averaged 0.5 too wide. PBE0 was nearer above. Beyond 6.5 eV both fell short. The DFT code gives the levels and the moments, and our own scripts find the band edges among them."}, "notes": ["The DFT code calculated the crystal as relaxed in r²SCAN, with no atom moved, in B3LYP, which has 20% exact exchange at every range, with parameters fitted to molecules."], "values": {"band_gap_by_B3LYP_in_eV": 4.7}, "structure": {"cell": {"a": 8.113}, "sites": [["Ba", "8c", 0.25, 0.25, 0.25], ["Mg", "4a", 0, 0, 0], ["W", "4b", 0.5, 0.5, 0.5], ["O", "24e", 0.262, 0, 0]], "relaxed_in": "r²SCAN", "starting_structure": "a measured one from the Crystallography Open Database"}, "notes_on_the_results": {"notes": ["Band gap (B3LYP): 4.70 eV, indirect, from Γ to X. The least direct gap is 4.75 eV, at X. r²SCAN's own gap is 3.33 eV, and its least direct gap is 3.38 eV."]}, "run_times": {"this_calculation": ["B3LYP single point (10 atoms, 4×4×4 k-mesh): 25 s on 16 vCPUs (AMD EPYC)."]}}